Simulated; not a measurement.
{"material": "amorphous HfAl₂O₅", "defect": "H in place of O", "method": "These results are calculated by density functional theory, in the hybrid HSE06 unless a key names another functional. The film is modelled by 6 periodic cells, with no surface, which were chosen from 8 for a low energy and a wide gap. First the learned potential PET-MAD-S 1.6 quenched them from the melt at about 70 K/ps, with springs to keep hot anions from pairing. r²SCAN then aged each by keeping whichever of over 100 local disturbances lowered it, and r²SCAN+rVV10 relaxed it to zero stress. Plain r²SCAN then relaxed its atoms once more. Each site is a random O atom of a cell. The film only relaxes about the defect, and isn't melted or annealed with it, so an impurity that was there during growth may be bonded otherwise. Our plane-wave PAW DFT code relaxed each charge at fixed volume and spin, first in r²SCAN (500 eV) from distorted starts and from the neighbouring charges' structures, and then in HSE06 (450 eV) from the best of those, at the k-point (¼, ¼, ¼), with Γ too for the band edges. Spin–orbit coupling and zero-point motion are left out. Charged cells have Kumagai and Oba's correction, and vertical levels that of Gake et al., both in our own code, with the film's dielectric constants from perturbation theory in r²SCAN, at Γ in one to three of its cells.", "known_error": "In our tests, mostly on vacancies, H and main-group guests in oxides and nitrides, a site's thermodynamic level in HSE06 moved by 0.05 eV in VASP at the same structures (root mean square), by 0.2 in a cell four times as large, and by 0.2 with 60% more starts, which moved a mean of six sites by 0.1. Most hardly moved, and a few by 1 eV or more. Those starts moved HSE06's vertical levels by 0.4 eV, and formation energies in both HSE06 and r²SCAN by 0.2, apart from two sites in Si₃N₄. Where we compared them, HSE06's gaps of such cells lay from about 1.5 eV under measured ones (SiO₂ and AlN) to about 1 over (Nb₂O₅), so whether a level near an edge is in a real film's gap isn't settled.", "check_against_measurements": "In HSE06, eleven vertical levels in amorphous oxides were 0.9 eV from measured absorption, photoemission and detrapping energies (root mean square), which misses our bar of 0.6, though an absorption also has the attraction that these leave out. The error in a change was 1.2 eV, against 2.1 for predicting none. HSE06's thermodynamic levels in two silicate glasses failed against redox potentials in melts: under 80% of pairs were in order, and changes were worse than predicting none. A melt compensates each charge and these cells don't, and the errors follow the defect's charge, by about 1 eV for each unit.", "definitions": "A level is the Fermi level at which two relaxed charges are equal in energy, whatever barrier lies between them. A vertical level keeps the atoms of its first charge, and has no attraction between electron and hole. Each method's edges are its own highest filled and lowest empty levels of the same cell with nothing added. They can be tail states, and they and the film's own traps can lie on the miscoordinated atoms that a fast quench leaves. U is the level at which a charge gains an electron less that at which it loses one. It is given only at sites where every carrier is on or beside the defect, so its mean needn't be the difference of the mean levels. A carrier counts as spread if under about half of it lies in a sphere of 15 atoms' volume. So small a cell can't hold a shallow, hydrogen-like state. A state with no unpaired electron is spin-restricted. Each method has its own state of each charge, which is the lowest that it found, except that one with a spread carrier has to be 0.7 eV lower to count, and one with a carrier trapped elsewhere 0.5 eV. Charges that weren't tried can be lower, as the film itself can trap further carriers. A bond is any contact within 0.45 Å of the covalent radii's sum that no third atom bridges at over 80°. Formation energies have the Fermi level at the method's own valence edge, and exchange atoms with H₂ molecules and O₂ molecules. They leave out what the glass itself gained, where undoing the defect shows a gain. An atom's spin or share is that in its Voronoi cell.", "charges_tried": ["+1", "0", "−1"], "site": "4 of 6", "place_angstrom": [4.32, 3.54, 5.32], "bonds_of_the_O_that_was_there_in_r2scan": "Al at 1.75, Al at 1.82, Al at 1.87 Å", "the_host_cells_atoms_by_number_of_bonds_in_r2scan": {"Al": {"4": 11, "5": 14, "6": 3}, "Hf": {"5": 1, "6": 5, "7": 7, "8": 1}, "O": {"3": 56, "4": 14}}, "structure_before_relaxing_made_from_the_r2scan_host": {"lattice_angstrom": [[10.934, -0.14, -0.253], [-0.141, 10.723, 0.307], [-0.256, 0.307, 10.741]], "positions_angstrom": {"Al1": [0.9, 2.64, 5.91], "Al2": [6.84, 1.38, 4.79], "Al3": [3.0, 7.56, 7.32], "Al4": [10.13, 5.94, 3.9], "Al5": [8.46, 6.09, 8.1], "Al6": [3.9, 10.09, 0.85], "Al7": [1.89, 6.0, 2.63], "Al8": [7.35, 5.9, 5.12], "Al9": [3.39, 3.3, 1.44], "Al10": [8.33, 7.01, 1.86], "Al11": [2.04, 9.38, 3.43], "Al12": [5.08, 3.22, 9.23], "Al13": [4.95, 5.26, 10.71], "Al14": [5.94, 6.22, 2.27], "Al15": [8.97, 0.22, 1.01], "Al16": [9.82, 8.04, 5.86], "Al17": [10.55, 1.04, 7.69], "Al18": [1.89, 9.73, 9.58], "Al19": [10.2, 8.96, 8.16], "Al20": [4.28, 7.53, 0.59], "Al21": [4.8, 0.83, 2.6], "Al22": [3.01, 4.69, 5.43], "Al23": [5.06, 3.91, 3.64], "Al24": [5.84, 6.25, 7.98], "Al25": [6.7, 0.94, -0.03], "Al26": [0.56, 5.75, 6.93], "Al27": [4.24, 2.04, 6.36], "Al28": [8.37, 3.32, 3.87], "Hf29": [4.0, 7.22, 4.4], "Hf30": [5.2, 9.39, 6.72], "Hf31": [0.33, 3.38, 2.32], "Hf32": [2.12, 2.41, 9.11], "Hf33": [7.44, 0.82, 7.65], "Hf34": [1.56, 6.05, 10.22], "Hf35": [10.25, 0.5, 3.95], "Hf36": [8.27, 3.82, 0.59], "Hf37": [10.69, 8.16, 0.79], "Hf38": [6.69, 8.68, 10.14], "Hf39": [0.94, 0.61, 0.81], "Hf40": [10.09, 3.58, 8.93], "Hf41": [7.44, 9.19, 4.22], "Hf42": [1.86, 10.45, 6.56], "O43": [3.47, 10.21, 2.67], "O44": [1.66, 6.58, 8.1], "O45": [9.22, 10.41, 8.23], "O46": [0.13, 1.85, 9.86], "O47": [1.21, 11.11, 8.51], "O48": [4.93, 4.64, 1.82], "O49": [6.63, 3.05, 3.89], "O50": [6.11, 0.31, 3.58], "O51": [8.25, 7.4, 5.01], "O52": [1.39, 4.44, 6.02], "O53": [7.1, 5.65, 6.84], "O54": [1.16, 10.37, 4.58], "O55": [1.91, 2.19, 1.54], "O56": [6.97, 10.4, 6.09], "O57": [7.01, 7.81, 2.64], "O58": [2.44, 1.8, 5.98], "O59": [3.19, 5.27, 3.77], "O60": [5.22, 0.73, 0.87], "O61": [6.11, 3.84, 10.69], "O62": [9.22, 3.45, 2.39], "O63": [10.06, 10.07, 0.39], "O64": [6.19, 1.78, 9.06], "O65": [8.75, 7.68, 0.3], "O66": [9.27, 7.61, 7.56], "O67": [0.29, 8.8, 9.83], "O68": [1.02, 6.71, 1.07], "O69": [3.43, 6.35, 10.47], "O70": [-0.01, 1.0, 6.14], "O71": [8.74, 4.92, 4.53], "O72": [2.76, 9.15, 8.17], "O73": [6.19, 1.91, 6.39], "O74": [0.29, 9.06, 6.97], "O75": [4.41, 7.23, 2.35], "O76": [7.53, 10.19, 0.2], "O77": [0.53, 2.8, 7.7], "O78": [6.3, 9.81, 8.47], "O79": [2.5, 0.6, 10.35], "O80": [4.18, 0.24, 6.24], "O81": [8.42, 4.79, 9.39], "O82": [3.49, 6.19, 6.14], "O83": [5.21, 9.02, 0.2], "O84": [3.61, 3.36, 10.44], "O85": [7.11, 7.07, 8.9], "O86": [5.04, 4.98, 8.83], "O87": [10.49, 1.15, 1.88], "O88": [10.36, 3.62, 0.23], "O89": [-0.1, 6.77, 5.61], "O90": [3.15, 8.67, 5.77], "O91": [0.32, 2.59, 4.22], "O92": [8.98, 2.14, 7.96], "O93": [8.61, 1.71, 4.59], "O94": [10.08, 5.15, 7.61], "O95": [7.62, 5.42, 1.79], "O96": [0.99, 9.52, 2.05], "O97": [8.11, 1.76, 0.65], "O98": [5.64, 8.34, 5.02], "O99": [4.2, 2.47, 2.83], "O100": [2.15, 4.62, 1.44], "O101": [9.31, 9.54, 5.07], "O102": [4.77, 7.62, 7.74], "O103": [9.88, 7.18, 2.62], "O104": [5.92, 6.62, 0.36], "O105": [5.86, 5.68, 4.08], "O106": [2.15, 7.62, 3.52], "O107": [1.23, 4.25, 9.55], "O108": [3.85, 2.57, 8.04], "O109": [8.52, 10.3, 2.91], "O110": [0.46, 5.19, 3.32], "O111": [2.63, 8.92, 11.02], "H112": [4.32, 3.54, 5.32]}}, "gap_in_hse06_ev": 5.54, "gap_in_r2scan_ev": 4.41, "levels": [{"charges": "+1/0", "above_valence_edge_in_hse06_ev": 4.71, "below_conduction_edge_in_hse06_ev": 0.83, "above_valence_edge_in_r2scan_ev": 3.83, "notes_on_hse06": ["Here a carrier lies mainly on the film's atoms beyond the defect's first neighbours at charge 0, in a trap that the film has anyway or that the defect made."]}, {"charges": "0/−1", "above_valence_edge_in_hse06_ev": 5.03, "below_conduction_edge_in_hse06_ev": 0.5, "above_valence_edge_in_r2scan_ev": 4.21, "notes_on_hse06": ["Here a carrier lies mainly on the film's atoms beyond the defect's first neighbours at charge 0 and −1, in a trap that the film has anyway or that the defect made."]}], "states_in_hse06": [{"charge": "+1", "unpaired_electrons": 0, "lowest_of_the_charges_tried_at_fermi_levels": "below 4.71 eV", "formation_energy_in_hse06_ev": 1.21, "formation_energy_in_r2scan_ev": 2.27, "correction_included_in_hse06_ev": 0.08, "bonds_of_the_added_H": "Al at 1.76, Al at 1.84 Å", "unpaired_electrons_tried_in_either_method": [0], "starts": {"HSE06": 1, "r²SCAN": 7}, "largest_force_ev_per_angstrom": 0.007, "relaxed_positions_of_atoms_that_moved_over_0.15_angstrom": {"Al22": [2.96, 4.5, 5.44], "Hf42": [1.74, 10.18, 6.58], "O52": [1.23, 4.59, 5.93], "O58": [2.78, 2.69, 5.69], "O70": [0.25, 1.0, 6.1], "O80": [3.92, 0.28, 6.23], "O82": [3.52, 6.04, 6.16], "H112": [4.68, 3.86, 5.27]}}, {"charge": "0", "unpaired_electrons": 1, "carriers": "some trapped elsewhere in the film", "lowest_of_the_charges_tried_at_fermi_levels": "above 4.71 eV and below 5.03 eV", "formation_energy_in_hse06_ev": 5.92, "formation_energy_in_r2scan_ev": 6.1, "bonds_of_the_added_H": "Al at 1.79, Al at 1.87 Å", "atoms_with_most_spin": [{"atom": "Hf34", "spin": 0.34, "from_the_added_atom_angstrom": 6.3, "bonds": "O at 1.96, O at 1.97, O at 2.05, O at 2.25, O at 2.29 Å"}, {"atom": "Hf37", "spin": 0.17, "from_the_added_atom_angstrom": 7.9, "bonds": "O at 2.03, O at 2.05, O at 2.08, O at 2.10, O at 2.10, O at 2.26 Å"}], "unpaired_electrons_tried_in_either_method": [1], "starts": {"HSE06": 3, "r²SCAN": 13}, "largest_force_ev_per_angstrom": 0.044, "relaxed_positions_of_atoms_that_moved_over_0.15_angstrom": {"Al3": [3.03, 7.41, 7.37], "Al22": [2.96, 4.49, 5.47], "Hf37": [10.73, 8.03, 0.7], "Hf42": [1.77, 10.19, 6.55], "O47": [1.38, 11.15, 8.41], "O52": [1.23, 4.58, 5.94], "O58": [2.77, 2.67, 5.69], "O59": [3.26, 5.12, 3.82], "O67": [0.33, 9.05, 9.84], "O68": [1.25, 6.77, 1.22], "O70": [0.25, 0.98, 6.09], "O80": [3.95, 0.29, 6.2], "O82": [3.54, 6.03, 6.18], "H112": [4.69, 3.81, 5.3]}}, {"charge": "−1", "unpaired_electrons": 0, "carriers": "some trapped elsewhere in the film", "lowest_of_the_charges_tried_at_fermi_levels": "above 5.03 eV", "formation_energy_in_hse06_ev": 10.95, "formation_energy_in_r2scan_ev": 10.3, "correction_included_in_hse06_ev": 0.33, "bonds_of_the_added_H": "Al at 1.79, Al at 1.86 Å", "trapped_pairs": [{"what": "a pair of electrons", "mainly_on": [{"atom": "Hf37", "share": 0.22, "from_the_added_atom_angstrom": 7.9, "bonds": "O at 2.04, O at 2.09, O at 2.10, O at 2.10, O at 2.16, O at 2.33 Å"}, {"atom": "Hf34", "share": 0.21, "from_the_added_atom_angstrom": 6.3, "bonds": "O at 1.97, O at 1.98, O at 2.04, O at 2.20, O at 2.45 Å"}, {"atom": "Al19", "share": 0.14, "from_the_added_atom_angstrom": 8.1, "bonds": "O at 1.78, O at 1.82, O at 1.82, O at 1.84 Å"}]}], "unpaired_electrons_tried_in_either_method": [0, 2], "starts": {"HSE06": 1, "r²SCAN": 16}, "largest_force_ev_per_angstrom": 0.036, "relaxed_positions_of_atoms_that_moved_over_0.15_angstrom": {"Al3": [3.05, 7.4, 7.35], "Al9": [3.29, 3.17, 1.4], "Al18": [2.06, 9.88, 9.53], "Al19": [10.22, 8.8, 8.41], "Al22": [2.96, 4.48, 5.46], "Hf37": [10.72, 7.99, 0.6], "Hf39": [0.85, 0.39, 0.66], "Hf42": [1.76, 10.17, 6.55], "O46": [0.11, 1.73, 9.7], "O47": [1.53, 11.26, 8.34], "O52": [1.23, 4.57, 5.92], "O55": [1.86, 2.05, 1.39], "O58": [2.77, 2.66, 5.69], "O59": [3.26, 5.11, 3.81], "O63": [9.93, 9.94, 0.57], "O67": [0.38, 9.57, 9.97], "O68": [1.22, 6.73, 1.21], "O70": [0.23, 0.95, 6.08], "O74": [0.27, 8.98, 7.14], "O80": [3.95, 0.28, 6.17], "O82": [3.54, 6.01, 6.16], "O83": [5.27, 8.99, 0.36], "O90": [3.13, 8.53, 5.84], "O96": [1.07, 9.39, 1.94], "O100": [2.1, 4.48, 1.51], "H112": [4.69, 3.8, 5.28]}}]}